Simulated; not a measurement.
{"formula": "ScAlCO", "space_group": "P6_3mc", "property": "Pockels effect", "method": {"name": "r²SCAN perturbation theory for χ⁽²⁾, the Raman tensors, the Born charges and the vibrations at Γ, in a clamped cell at 0 K and at low optical frequency", "program": "The DFT code, with our own scripts for combining those by Veithen, Gonze and Ghosez's formula", "known_error": "In our tests on ten bulk crystals with gaps over 1.5 eV in r²SCAN, a main entry was typically 16% from the measured one and 0.6 to 1.3 times it, but three or four times off against films of AlN and GaN, and other entries were rougher."}, "notes": ["r is in Voigt's notation, with x along a and z along c. Symmetry gives the entries that aren't listed, and all change sign in the inverted crystal.", "Each largest value is over all polarisations of the light and directions of the field. The field's sense, which isn't given, is the one that makes r positive, and its parts' signs follow that.", "A field E changes the refractive index n by −n³rE/2.", "The remaining notes are on the crystal's structure and ground state.", "The gap in r²SCAN is typically 20 to 30% too narrow, by our tests."], "values": {"largest_r_pm_per_V": 7.05, "largest_n3r_pm_per_V": 94.6, "largest_n3r_over_the_permittivity_along_the_field_pm_per_V": 7.13, "of_the_largest_r": {"light_polarised": "along c", "field": "along c", "electrons_part_pm_per_V": 3.61, "ions_part_pm_per_V": 3.43, "clamped_permittivity_along_the_field": 13.3, "vibrations_that_give_most": [{"frequency_cm-1": 411, "part_pm_per_V": 3.39, "kinetic_energy": "52% on Sc, 21% on C and 19% on O"}]}, "r_pm_per_V": {"r33": 7.05, "r51": -2.16, "r13": -0.63}, "electrons_parts_pm_per_V": {"r33": 3.61, "r51": -1.49, "r13": -1.09}, "ions_parts_pm_per_V": {"r33": 3.43, "r51": -0.67, "r13": 0.46}, "refractive_indices_for_light_polarised": {"across c": 2.777, "along c": 2.377}}, "structure": {"cell": {"a": 3.245, "c": 10.177}, "sites": [["Sc", "2b", "1/3", "2/3", 0], ["Al", "2a", 0, 0, 0.2167], ["C", "2b", "1/3", "2/3", 0.6381], ["O", "2a", 0, 0, 0.3932]], "relaxed_in": "r²SCAN", "starting_structure": "a calculated one from the Materials Project"}, "ground_state": {"method": "r²SCAN", "program": "dft", "energy_above_hull_meV_per_atom": 0, "magnetic_order": "none"}, "notes_on_the_results": {"notes": ["The electrons' response keeps r²SCAN's own gap, which is about 1.6 eV on its k-mesh, though a mesh can miss the band edges. The cell is clamped, as above its acoustic resonances, so the part that a piezoelectric strain adds is left out.", "The product n³r is largest for about the same light and field as r.", "The ratio of n³r to the clamped permittivity along the field is largest for about the same light and field as r."]}, "run_times": {"this_property": ["r²SCAN DFPT Raman tensors and χ⁽²⁾ with their ground state (8 atoms, 147 k-points, 980-point k-mesh for the density and further k-points of its own for the field's response): 32 s on 16 vCPUs (AMD EPYC).", "r²SCAN DFPT Γ-point phonons, permittivity and Born charges with their ground state (8 atoms, 243 k-points, 576-point k-mesh for the density and further k-points of its own for the field's response): 21 s on 16 vCPUs (AMD EPYC).", "Together these used 14 vCPU-minutes."]}}